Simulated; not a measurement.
{"material": "amorphous Hf₃₆Sc₂₆Zr₂₃Al₁₅ oxide", "nominal_atomic_percent": {"Al": 5.37, "Hf": 12.88, "O": 64.22, "Sc": 9.3, "Zr": 8.23}, "how_its_cells_were_made": "The learned potential PET-MAD-S 1.6 cooled 6 melts of about 101 atoms (starting temperature 4100 to 4500 K) at 90 to 290 K/ps, with its pressure corrected to DFT's, to 45% of their starting temperature, and then to 300 K in a few ps. VASP, in r²SCAN+rVV10 without spin, then relaxed each glass's atoms and volume at 0 K. Springs kept the hot anions from pairing. So fast a quench leaves more disorder than a real glass has, and the composition may really crystallise or unmix.", "cell": "Number 4 of 6. One cell's values scatter about the glass's.", "atoms_in_the_cell": {"Al": 5, "Hf": 13, "O": 63, "Sc": 9, "Zr": 8}, "structure": {"method": "A learned potential's quench, last relaxed in r²SCAN+rVV10 by our DFT code.", "cubic_cell_side_angstrom": 10.809, "positions_angstrom": {"Al": [[6.23, 6.9, 1.04], [2.24, 6.78, 4.89], [1.08, 6.4, 1.92], [8.77, 8.84, 4.62], [1.86, 5.01, 7.3]], "Hf": [[3.5, 2.68, 8.89], [8.68, 5.53, 3.32], [1.61, 1.91, 1.21], [5.3, 3.75, 4.68], [7.33, 6.08, 6.15], [7.52, 3.19, 9.0], [6.95, 2.53, 2.2], [4.77, 9.07, 9.65], [10.16, 1.02, 3.44], [7.95, 7.45, 9.08], [5.27, 8.62, 3.99], [2.19, 9.61, 1.65], [4.53, 7.08, 6.78]], "O": [[6.02, 10.2, 10.8], [3.98, 2.92, 0.09], [8.09, 4.3, 7.18], [8.79, 9.25, 0.96], [6.29, 6.63, 7.92], [5.21, 10.5, 4.88], [3.26, 8.83, 0.07], [10.3, 0.45, 9.38], [0.9, 8.58, 9.48], [5.23, 5.21, 6.14], [8.32, 9.72, 6.06], [10.39, 5.49, 2.03], [8.28, 0.91, 2.48], [3.77, 2.39, 4.42], [3.17, 4.54, 8.45], [0.13, 3.88, 7.34], [5.04, 5.72, 0.53], [3.25, 0.65, 1.37], [8.34, 3.87, 2.07], [2.34, 3.37, 2.36], [5.87, 8.24, 2.11], [3.9, 7.36, 4.75], [6.57, 0.71, 6.95], [1.09, 8.05, 5.03], [4.28, 0.49, 9.13], [0.93, 8.07, 1.43], [0.7, 10.79, 0.86], [6.86, 2.25, 0.15], [1.47, 2.66, 10.23], [6.28, 7.73, 10.26], [8.72, 9.25, 8.99], [8.66, 7.1, 4.61], [0.1, 10.64, 6.67], [4.67, 9.09, 7.58], [6.18, 7.71, 5.58], [10.76, 2.47, 2.21], [7.32, 9.5, 3.74], [8.83, 6.8, 7.38], [5.3, 3.89, 2.67], [0.97, 5.94, 8.58], [3.93, 7.1, 8.96], [8.93, 1.96, 7.86], [2.84, 0.17, 5.72], [2.18, 5.8, 0.66], [3.54, 9.4, 3.13], [6.58, 2.3, 4.38], [9.88, 4.48, 4.59], [7.76, 6.33, 1.62], [8.96, 1.47, 5.03], [4.15, 2.23, 6.95], [9.47, 6.61, 10.03], [2.57, 6.51, 6.62], [10.08, 9.84, 3.97], [9.56, 3.74, 9.75], [7.35, 5.06, 9.8], [2.07, 4.26, 5.62], [5.65, 0.8, 2.24], [1.81, 5.9, 3.44], [5.57, 3.41, 8.79], [0.53, 2.2, 4.81], [1.5, 0.24, 3.3], [7.12, 4.93, 4.46], [1.83, 1.96, 7.84]], "Sc": [[8.96, 5.05, 0.46], [0.83, 3.99, 3.64], [3.85, 0.62, 3.46], [9.89, 5.37, 8.34], [3.74, 4.42, 1.38], [9.45, 3.15, 6.05], [5.02, 1.13, 0.27], [5.31, 5.39, 9.34], [9.17, 10.69, 7.61]], "Zr": [[10.33, 9.56, 10.46], [0.06, 2.28, 8.85], [4.62, 0.26, 6.96], [1.1, 9.94, 5.17], [2.28, 2.25, 5.87], [7.2, 10.01, 1.68], [7.2, 0.42, 5.08], [2.07, 7.06, 9.85]]}}, "density": {"method": "The volume that VASP's r²SCAN+rVV10 gave after the learned potential's quench.", "known_error": "It was 4% from the measured density (root mean square) in 45 oxide glasses and dense films.", "g_per_cm3": 6.05}, "thermal_conductivity": {"method": "Calculated by the harmonic theory of Allen and Feldman, in r²SCAN+rVV10 without spin, by our plane-wave PAW DFT code. That relaxed the cell's atoms again at its volume, to 0.003 eV/Å, and found its force constants by perturbation theory, at 500 eV and Γ. They were interpolated to 4×4×4 wavevectors, with the long-ranged forces of the Born charges. A mode's diffusivity sums its couplings to the others by the heat flux, and we gave that sum's delta function a Gaussian's standard deviation of 1.2 meV, which is four spacings of the lower half of the modes. The modes have Bose–Einstein statistics, and the structure is frozen at every temperature. Anharmonicity, the long free paths of sound waves, any electrons' heat and a film's interfaces are left out.", "known_error": "It usually reads low, and it failed its check on films. For about 55 bulk oxide glasses at room temperature, it gave a median 0.8 of the measured value, and 0.65 to 1.1 for eight in ten. About a quarter of those were measured as diffusivities, which we multiplied by our own heat capacities. For 19 oxide and nitride films the median was 0.8 too, but that range was 0.5 to 1.6, and it predicted the changes between one laboratory's films no better than assuming none. In–Zn and In–Ga–Zn oxides read 0.45 to 0.75, and no oxide of Hf or Zr could be checked. Other temperatures are nearly unchecked, and the cold values can be much lower still, as Si₃N₄'s was at 100 K.", "cautions": ["Some of these results are doubtful; see the notes after them."], "at_300_k_w_per_m_k": 0.874, "along_x_y_and_z_at_300_k_w_per_m_k": [0.882, 0.853, 0.887], "by_temperature_w_per_m_k": {"100 K": 0.415, "150 K": 0.588, "200 K": 0.716, "250 K": 0.808, "300 K": 0.874, "400 K": 0.957, "500 K": 1.0, "600 K": 1.03}, "notes_on_the_results": {"cautions": ["In this cell, some interpolated modes away from Γ are imaginary, and are left out."]}}, "dielectric_response": {"method": "Perturbation theory in r²SCAN+rVV10 by our DFT code, on a shifted 2×2×2 mesh, with the ions' part from the harmonic modes at Γ. One soft mode can dominate that part in a cell.", "known_error": "These weren't themselves checked against measurements. In 356 oxide cells both constants were a median 2% above those of a method in VASP, whose static constant erred by about 25% against measured oxides. That one was 1.6 to 1.8 times too high for five of nine films with much La or Zr, and only 0.4 to 0.6 of the four highest measured constants, those of Nb₂O₅, SrTa₂O₆, LaLuO₃ and a bismuth borate.", "electronic_dielectric_constant": 4.02, "static_dielectric_constant": 19.7, "mean_born_charges_e": {"Al": 3.02, "Hf": 4.81, "O": -2.4, "Sc": 3.73, "Zr": 4.98}}, "notes_on_the_results": {"remarks": ["1 of the 6 melts showed Bragg peaks at first, and ended amorphous only when cooled again, faster."]}, "run_times": ["r²SCAN+rVV10 relaxation, perturbation theory with a field and Allen–Feldman sums in our DFT code (98 atoms): 656 s on 16 vCPUs (AMD EPYC)."]}